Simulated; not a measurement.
{"material": "Pd₅Sb₂", "family": "compounds of solder joints and wire bonds", "design": {"compound": "Pd5Sb2", "pad": "Pd", "solder": "Sb"}, "method": "r²SCAN with PAW at 550 eV and 0.25 eV of Methfessel–Paxton smearing, on a k-mesh that stands for a block about 54 Å wide (80 Å for cells of up to eight atoms). The cell and atoms are relaxed within their starting symmetry, from a measured structure or a listed one that a learned potential may have relaxed. The elements and rivals were relaxed beforehand in the same way. Where a crystal has no moments and its bands overlap by under 0.4 eV, its gap is given too, in r²SCAN and HSE06, without spin–orbit coupling.", "check_against_measurements": {"summary": "For plain compounds the change of volume passed its check against diffraction, where differences between two missed by 1.6 percentage points (root mean square, 106 crystals), or 2.1 for those of Fe and Co (19). Differences in the heat missed calorimetry's by 11 kJ for each mole of atoms on 44 crystals, and by 9 on 8 of Fe and Co. Young's modulus was compared with measurements on 15, one of them calculated in another structure, while Fe₃Al, tried later, gave no value. The energy above rivals is unchecked.", "properties": {"change of volume": {"bar": "met", "least_change_taken_as_resolved": "2.2 percentage points"}, "heat of reaction": {"bar": "missed, with an error in a change of 11 kJ for each mole of atoms, against a bar of 8 and 27 for predicting no change", "least_change_taken_as_resolved": "11.1 kJ/mol of atoms"}, "Young's modulus": {"bar": "missed, with an error in a ratio of a factor of 1.33, against a bar of 1.22 and 1.58 for predicting no change", "least_change_taken_as_resolved": "34%"}}}, "no_result": "The atoms rearrange under a strain of about 1%, so the crystal has no elastic constants.", "run_times": ["r²SCAN relaxation of the cell, 2 runs (42 atoms): 204 to 378 s each on 16 vCPUs (AMD EPYC).", "r²SCAN relaxation in a strained cell, 4 runs (42 atoms): 452 to 5,031 s each on 16 vCPUs (AMD EPYC).", "r²SCAN relaxation in a strained cell (42 atoms): 1,984 s on 60 vCPUs (AMD EPYC)."]}